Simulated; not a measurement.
{"formula": "LiVP2Se6", "space_group": "C2", "property": "band gap", "method": {"name": "HSE06, without phonons or spin–orbit coupling", "program": "dft", "known_error": "In our tests on 44 magnetic insulators of 3d metals, HSE06 missed the measured gap, mostly an edge of absorption, by 0.7 eV on average, and was usually too wide."}, "notes": ["The least direct gap is taken within one spin.", "HSE06's band edges were sought on its k-mesh, at points where the ground state's bands lie at or near their edges, and where its own levels pointed to a narrower gap. So a place that symmetry doesn't fix is usually taken from those bands, and is only rough.", "HSE06 can open a false gap in a magnetic chalcogenide, pnictide or intermetallic compound of V, Cr, Fe, Co or Ni that is really a metal, or make a real gap far too wide: in one of our tests three times the measured one.", "Coordinates of k are in the reciprocal axes of the conventional cell.", "The remaining notes are on the crystal's structure and ground state.", "r²SCAN+rVV10 can choose the wrong magnetic order, or give one to a crystal that really has none."], "caution": "The crystal's structure or ground state is in some doubt; see the notes after the results.", "values": {"band_gap_eV": 1.5, "gap_type": "indirect", "valence_top_at": "near k = (0.31, 1, −0.17)", "conduction_bottom_at": "near k = (0.23, 0.96, 0.04)", "least_direct_gap_eV": 1.56, "least_direct_gap_at": "near k = (0.28, 1, −0.06)"}, "structure": {"cell": {"a": 6.283, "b": 10.897, "c": 6.953, "beta": 107.03}, "sites": [["Li", "2a", 0, 0, 0], ["V", "2a", 0, 0.3349, 0], ["P", "4c", 0.0537, 0.6666, 0.165], ["Se", "4c", 0.2363, 0.493, 0.2502], ["Se", "4c", 0.2368, 0.3318, 0.7524], ["Se", "4c", 0.2418, 0.1757, 0.2476]], "relaxed_in": "r²SCAN+rVV10", "starting_structure": "a calculated one, made by putting other elements into a structure from the Materials Project or the Crystallography Open Database and relaxing it with the learned potential PET-OMat"}, "ground_state": {"method": "r²SCAN+rVV10", "program": "dft", "energy_above_hull_meV_per_atom": 0, "band_gap_eV": 0.25, "magnetic_order": "ferromagnetic", "kind_of_order_is_decided_in_this_method": false}, "notes_on_the_results": {"notes": ["At their nearest, the two edges' k-points lie 0.20 Å⁻¹ apart.", "Both edges belong to the majority spin.", "The remaining notes are on the crystal's structure and ground state.", "The magnetic order is undecided, since the lowest states are too close to rank with confidence.", "The gap depends on the order: in r²SCAN+rVV10 and on the same k-points, another state, with opposed spins and no net moment, has a gap that is 0.18 eV wider.", "Calculated moments can open a gap as narrow as this crystal's in one that is really a metal, as r²SCAN's do in TaSe₂, though a real gap may also be wider."]}, "run_times": {"this_property": ["HSE06 single point with band energies (10 atoms, 36 k-points, bands at 6 k-points, spin-polarised): 53 s on 16 vCPUs (AMD EPYC)."]}}